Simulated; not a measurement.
{"formula": "ScSi3", "space_group": "Cmcm", "property": "electric field gradients and quadrupole couplings", "method": {"name": "r²SCAN", "program": "dft", "known_error": "In our tests on 74 crystals, 83 quadrupole couplings of various elements lay typically 10% from the measured ones, and within 25% four times in five, though small ones can be far off."}, "notes": ["The gradients are for atoms at rest. Vzz is the tensor's principal value of largest size. A coupling is the size of eQVzz/h, for the isotope's tabulated quadrupole moment Q (Stone, IAEA, INDC(NDS)-0833, 2021). A site's number counts its element's sites in the structure's order."], "caution": "Some of these results are doubtful; see the notes after them.", "structure": {"cell": {"a": 3.724, "b": 19.437, "c": 3.686}, "sites": [["Sc", "4c", 0, 0.0816, 0.25], ["Si", "4c", 0, 0.4623, 0.25], ["Si", "4c", 0, 0.6886, 0.25], ["Si", "4c", 0, 0.8107, 0.25]], "relaxed_in": "r²SCAN", "starting_structure": "a calculated one from the Alexandria database"}, "values": {"sites": {"Sc": {"Vzz_1e21_V_per_m2": -0.77, "asymmetry": 0.34, "Vzz_axis": "along c", "isotope": "45Sc", "quadrupole_coupling_size_MHz": 4.09, "highest_NQR_line_MHz": 0.867}, "Si1": {"Vzz_1e21_V_per_m2": 2.19, "asymmetry": 0.81}, "Si2": {"Vzz_1e21_V_per_m2": -3.26, "asymmetry": 0.5}, "Si3": {"Vzz_1e21_V_per_m2": -2.97, "asymmetry": 0.73}}}, "ground_state": {"method": "r²SCAN", "program": "dft", "energy_above_hull_meV_per_atom": 113, "magnetic_order": "none"}, "notes_on_the_results": {"notes": ["At Si1, Si2 and Si3, a coarser mesh of k-points may change the gradient by up to a quarter, or by 0.04 × 10²¹ V/m² where it is small.", "Where the asymmetry is near 1, Vzz's sign and axis say little."]}, "run_times": {"this_property": ["r²SCAN single point with electric field gradients, 2 runs (8 atoms): 6 s (1,440 k-points) and 8 s (2,880 k-points) on 16 vCPUs (AMD EPYC)."]}}